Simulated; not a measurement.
{"defect": "a vacancy of O", "place": "4.0 Å from the electrode's outer plane at interface 2, in the orthorhombic Hf₀.₅Zr₀.₅O₂", "stack": "orthorhombic Hf₀.₅Zr₀.₅O₂ between TiN(111) electrodes with 5.6 more O per nm²", "series": ["A vacancy of O (4-fold in the interior), in a stack of orthorhombic Hf₀.₅Zr₀.₅O₂ between TiN(111) electrodes with 5.6 more O per nm², by its depth"], "model": "The clean cell has 374 atoms and an area of 160 Å², with sides of 15.2 and 10.5 Å. It repeats the electrode and the oxide with no vacuum, so it's a shorted capacitor with two interfaces, whose outer planes of metal are 18.1 Å apart. The electrode is 7 atomic planes of rock-salt TiN(111), ending in Ti. It's strained by +1.6% and +1.3% in the plane, to fit the oxide, which has r²SCAN's lattice. The oxide has 9 O atoms beyond its formula for each interface. Its interior is polarised across the layers, from interface 2 towards interface 1, and its planes of Hf and Zr alternate. From interface 1 to 2, its planes of 12 cations have 20, 24, 25, 24, 24, 24 and 21 O atoms before, between and after them. The oxide's first layer at interface 1 is polarised the other way, which makes a head-to-head wall about 5 Å in, with an extra O atom. The learned potential PET-MAD annealed its faces from 2200 K, with springs that kept the electrode whole and the layers from mixing. r²SCAN took the lowest of 3 such stacks, tried 14 local disturbances on it (none of the last round lowered it by over 0.06 eV), and relaxed its atoms and period. It is one model, and a real interface has many structures. The Zr atoms at the head-to-head wall can trap electrons, which then count in the charge state of a defect beside them.", "method": "Plane-wave PAW DFT, with waves that fade out about a cutoff of 510 eV and end at 561, a shifted 2×2×1 k-mesh and 0.2 eV of Gaussian smearing, extrapolated to none. The meta-GGA r²SCAN and the screened hybrid HSE06 each relaxed all the atoms, and the meta-GGA LAK is a single point on r²SCAN's structures. Each functional's last run had a search for lower electronic states, and a free spin unless a note says otherwise. A hybrid gives the oxide the widest gap of these, and is the least suited to the metal. The learned potential PET-MAD relaxed 11 starts at this site. r²SCAN relaxed 3 of the resulting forms and the unrelaxed site, and then the lowest with its ions moved as for a higher and a lower charge. HSE06 began from r²SCAN's lowest, from any near rival of another charge, from the unrelaxed site, and with those moves if a level lay near the Fermi level. Before r²SCAN's lowest form was chosen, another learned potential relaxed 64 distortions of the best so far, which gave no new form to try. The lattice is the clean stack's. Every formation energy includes r²SCAN's step to a 4×4×1 mesh, which is +0.00 eV. The oxide's band edges are its bulk's in the same functional, lined up by the potential at its inner atoms. The cell is neutral, so any charge on the defect comes from the electrodes, whose Fermi level sets it. Every value is for this cell's 6.3 × 10¹³ defects per cm², with no correction to a lone defect. Inside the oxide that density favours smaller charges, lowers a positive defect's levels and raises a negative one's. No value has vibrations or temperature.", "known_errors": "Against 10 measured barriers for electrons, in stacks with stoichiometric interfaces, HSE06 was 1.34 eV off on average (42% of their size), mostly too low. That failed our check, as it did no better between like cases than predicting no change. Against 8 measured barriers for electrons, in stacks with oxidised interfaces, HSE06 was 0.80 eV off on average (25% of their size), mostly too low. That failed our check, as it did no better between like cases than predicting no change. A defect's shift of the barrier had the measured sign in 9 of 9 cases in HSE06, as a median over sites, though 7 of those medians were under 0.1 eV. No formation energy or size of a shift was checked. Where this model's barriers differ from a real gate's, a defect inside the oxide can take another charge there, and its energy differs by about its charge times that. In r²SCAN, doubling the cell's area (at one k-point) lowered the formation energies of charged defects inside the oxide by 0.07 to 0.21 eV in HfO₂ (four cases, averaging 3.5% of their mean size) and by 0.4 to 0.5 eV in SiO₂ (three, 23%). It moved two in amorphous Al₂O₃ by −0.1 and +0.7 eV, the second of which had rebuilt the small cell's glass, and two at an interface by up to 0.06 eV. A harder search, from other random starts, agreed within 0.02 eV in 22 of 23 sampled cases, and lowered one O vacancy in a glass by 1.4 eV (23%). Both used only PET-MAD. Further starts from another learned potential lowered 5 of 50 cases by over 0.1 eV, by a median of 0.4 eV (19%) and up to 4.8, and the method says whether this case had those. No search annealed, so a lower form can still be missed, above all in a glass.", "notes": ["In LAK and r²SCAN the oxide's inner atoms hold a little charge at the Fermi level, in the tails of the electrode's states or in states of their own.", "The clean oxide has filled states of its own in its gap, 1.1 eV under the Fermi level in r²SCAN.", "With a free spin HSE06 makes a false magnet of this electrode (0.19 μB on its average atom), which its values here include.", "In HSE06 the spins of far atoms differ from the clean stack's, which adds noise to that energy."], "conventions": "A formation energy exchanges atoms with O₂ molecules. Edges and peaks count from the Fermi level, and the near atoms' places from the defect, with z rising through the oxide from interface 1 to 2. The barrier runs from the Fermi level to the oxide's conduction edge, and HSE06's is for its own relaxed stack. The bands' shift fades towards a far electrode because the two are shorted. The barrier's shift follows that of the bands back to the nearer interface, and a positive one raises the electrode's effective work function. A peak is one in the density of Kohn–Sham states on the oxide's atoms near the defect, between −5 and +2.8 eV, and isn't a charge transition level. An orbital of both spins that lay wholly on those atoms would count as two states. The energy of moving this site's O atom elsewhere is the vacancy's formation energy plus that of the O in its new place, in a separate cell with r²SCAN's structure, so the two don't interact. A negative scavenging energy means that the electrode's interior would take it. An O that is added at the interface often takes another's site and pushes that one along it or into the oxide, so its energy depends on this model's structure.", "the_site_in_the_clean_stack_in_r²SCAN": [{"atom": "O311", "bonds_angstrom": ["Zr 2.08", "Hf 2.19", "Hf 2.30", "Zr 2.32"], "bader_charge": -1.37}], "formation_energy_eV": {"HSE06": 6.17, "LAK": 6.4, "r²SCAN": 6.44}, "scavenging_energies_eV": {"between the electrode's inner atoms": {"HSE06": 7.25, "LAK": 7.87, "r²SCAN": 7.57}, "in a vacancy of N that the electrode already has": {"HSE06": 1.72, "LAK": 1.56, "r²SCAN": 1.5}}, "moving_its_O_to_the_nearer_interface_eV": {"HSE06": 2.32, "LAK": 2.67, "r²SCAN": 2.61}, "electron_barrier_of_the_clean_interface_eV": {"HSE06": 1.03, "LAK": 0.74, "r²SCAN": 0.75}, "shift_of_that_barrier_eV": {"HSE06": 0.03, "LAK": 0.01, "r²SCAN": 0.01}, "agreement_of_the_functionals": {"formation_energy": "the same sign in all, with a spread of 0.27 eV, or 4% of its mean size", "shift_of_the_barrier": "within 0.02 eV of zero in some, with a spread of 0.02 eV"}, "relaxed_structure": {"HSE06": {"bonds_angstrom": {"Zr341": {"O331": 2.0, "O346": 2.07, "O330": 2.14, "O348": 2.16, "O310": 2.21}, "Hf297": {"O323": 2.02, "O285": 2.08, "O274": 2.11, "O288": 2.17, "O276": 2.19, "O310": 2.23}, "Hf307": {"O309": 2.05, "O294": 2.06, "O330": 2.06, "O276": 2.11, "O293": 2.21, "O273": 2.29}, "Zr334": {"O322": 2.05, "O321": 2.08, "O309": 2.09, "O371": 2.09, "O345": 2.25, "O347": 2.27}}, "distances_across_the_vacancy_angstrom": {"Zr341–Hf307": {"now": 3.36, "clean": 3.41}, "Zr341–Hf297": {"now": 3.38, "clean": 3.42}, "Hf297–Hf307": {"now": 3.5, "clean": 3.54}, "Hf307–Zr334": {"now": 3.67, "clean": 3.56}, "Zr341–Zr334": {"now": 3.84, "clean": 3.72}, "Hf297–Zr334": {"now": 4.16, "clean": 4.02}}, "largest_move_of_a_host_atom_angstrom": {"within 5 Å": 0.17, "beyond": 0.1}, "near_atoms_angstrom": {"Zr341": [-1.39, -1.1, 1.06], "Hf297": [0.92, -1.39, -1.38], "Hf307": [-1.36, 1.25, -1.34], "O309": [-0.26, 2.46, -0.1], "Zr334": [1.14, 1.78, 1.3], "O330": [-2.45, 0.6, 0.29], "O276": [-0.01, 0.21, -2.56], "O322": [2.59, 0.66, 0.38], "O310": [-0.38, -2.67, -0.11], "O323": [1.92, -1.88, 0.31], "O371": [1.17, 0.31, 2.78], "O346": [-0.25, -2.03, 2.51], "O293": [-2.46, -0.45, -2.21], "O285": [2.63, -0.46, -2.11], "O348": [-1.95, -0.01, 2.85], "O274": [-0.37, -2.44, -2.68], "O331": [-3.01, -2.03, 0.33], "O345": [-0.34, 2.87, 2.6], "O321": [2.05, 3.31, 0.21], "O273": [-0.38, 2.84, -2.68], "O288": [2.03, -3.07, -2.21], "O294": [-3.03, 2.16, -2.14], "O347": [2.68, 2.68, 2.7]}}, "r²SCAN": {"bonds_angstrom": {"Zr341": {"O331": 2.01, "O346": 2.11, "O330": 2.15, "O348": 2.16, "O310": 2.19}, "Hf297": {"O323": 2.02, "O285": 2.07, "O274": 2.11, "O288": 2.17, "O276": 2.19, "O310": 2.25}, "Hf307": {"O294": 2.05, "O309": 2.05, "O330": 2.06, "O276": 2.1, "O293": 2.2, "O273": 2.28}, "Zr334": {"O322": 2.06, "O321": 2.09, "O309": 2.1, "O371": 2.11, "O345": 2.27, "O347": 2.27}}, "distances_across_the_vacancy_angstrom": {"Zr341–Hf297": {"now": 3.38, "clean": 3.42}, "Zr341–Hf307": {"now": 3.39, "clean": 3.42}, "Hf297–Hf307": {"now": 3.51, "clean": 3.54}, "Hf307–Zr334": {"now": 3.65, "clean": 3.56}, "Zr341–Zr334": {"now": 3.81, "clean": 3.71}, "Hf297–Zr334": {"now": 4.13, "clean": 4.01}}, "largest_move_of_a_host_atom_angstrom": {"within 5 Å": 0.14, "beyond": 0.08}}}, "electrons": {"HSE06": {"oxide_edges_nearest_the_defect_in_the_clean_stack_eV": {"valence": -4.61, "conduction": 0.95}, "those_edges_as_the_layer_of_defects_shifts_them_eV": {"valence": -4.6, "conduction": 0.97}, "peaks_that_it_adds_in_that_gap": [{"eV": -1.54, "state": "filled", "states_on_the_near_atoms": 1.8, "mostly_on": ["Zr341", "Hf297", "Hf307"]}, {"eV": 0.88, "state": "empty", "states_on_the_near_atoms": 1.1, "mostly_on": ["Zr341", "Hf297", "Zr334"]}], "bader_electrons_gained_by_the_electrode": 0.0, "bader_charges": {"Zr341": 1.92, "Hf297": 2.56, "Hf307": 2.61, "Zr334": 2.6}, "their_changes_from_the_clean_stack": {"Zr341": -0.76, "Hf297": -0.22, "Hf307": -0.17, "Zr334": -0.11}, "spin_on_the_near_atoms_muB": 0.05, "shift_of_the_oxide's_bands_eV_by_distance_from_that_interface": {"4 Å": 0.02, "7 Å": 0.02, "10 Å": 0.02, "12 Å": 0.02, "15 Å": 0.01}}, "LAK": {"oxide_edges_nearest_the_defect_in_the_clean_stack_eV": {"valence": -3.92, "conduction": 0.65}, "those_edges_as_the_layer_of_defects_shifts_them_eV": {"valence": -3.92, "conduction": 0.65}, "peaks_that_it_adds_in_that_gap": [{"eV": -1.36, "state": "filled", "states_on_the_near_atoms": 1.7, "mostly_on": ["Zr341", "Hf297", "Hf307"]}, {"eV": 0.56, "state": "empty", "states_on_the_near_atoms": 0.9, "mostly_on": ["Zr341", "Hf297", "Hf307"]}], "bader_electrons_gained_by_the_electrode": -0.02, "bader_charges": {"Zr341": 1.86, "Hf297": 2.57, "Hf307": 2.63, "Zr334": 2.57}, "their_changes_from_the_clean_stack": {"Zr341": -0.81, "Hf297": -0.21, "Hf307": -0.15, "Zr334": -0.12}, "spin_on_the_near_atoms_muB": 0.0, "shift_of_the_oxide's_bands_eV_by_distance_from_that_interface": {"4 Å": 0.0, "7 Å": 0.01, "10 Å": 0.01, "12 Å": 0.01, "15 Å": 0.0}}, "r²SCAN": {"oxide_edges_nearest_the_defect_in_the_clean_stack_eV": {"valence": -3.79, "conduction": 0.66}, "those_edges_as_the_layer_of_defects_shifts_them_eV": {"valence": -3.79, "conduction": 0.66}, "peaks_that_it_adds_in_that_gap": [{"eV": -1.21, "state": "filled", "states_on_the_near_atoms": 1.7, "mostly_on": ["Zr341", "Hf297", "Hf307"]}, {"eV": 0.57, "state": "empty", "states_on_the_near_atoms": 0.9, "mostly_on": ["Zr341", "Hf297"]}], "bader_electrons_gained_by_the_electrode": 0.0, "bader_charges": {"Zr341": 1.9, "Hf297": 2.5, "Hf307": 2.57, "Zr334": 2.52}, "their_changes_from_the_clean_stack": {"Zr341": -0.73, "Hf297": -0.23, "Hf307": -0.17, "Zr334": -0.13}, "spin_on_the_near_atoms_muB": 0.0, "shift_of_the_oxide's_bands_eV_by_distance_from_that_interface": {"4 Å": 0.0, "7 Å": 0.01, "10 Å": 0.01, "12 Å": 0.01, "15 Å": 0.0}}}, "run_times": ["search of the defect's forms with the learned potential PET-MAD, 5 runs (373 to 375 atoms): 249 to 736 s each on 16 vCPUs (AMD EPYC, Intel Xeon).", "relaxation with r²SCAN, 19 runs (373 to 375 atoms): 123 to 4,177 s each on 32 vCPUs (AMD EPYC, AMD EPYC 9755, Intel Xeon).", "single point with r²SCAN, 10 runs (373 to 375 atoms): 703 to 1,711 s each on 32 vCPUs (AMD EPYC).", "relaxations with a learned potential, and not DFT, 5 runs (373 to 375 atoms): 10 to 14 s each on one shared H100.", "single point with r²SCAN, 2 runs (373 atoms): 36 to 58 s each on one H100.", "single point with HSE06, 5 runs (374 to 375 atoms): 131 to 2,319 s each on one H200.", "relaxation with HSE06 (374 atoms): 435 s on one H200.", "relaxation with HSE06, 4 runs (373 atoms): 295 to 420 s each on one H100.", "single point with HSE06, 3 runs (373 to 374 atoms): 145 to 621 s each on one H100.", "single point with LAK, 5 runs (373 to 375 atoms): 1,137 to 2,050 s each on 32 vCPUs (AMD EPYC).", "single point with LAK (373 atoms): 61 s on one H100.", "survey of an interstitial's places with the learned potential PET-MAD, 2 runs (375 atoms): 207 to 281 s each on 16 vCPUs (AMD EPYC, Intel Xeon).", "single point with PBEsol, 5 runs (373 to 375 atoms): 508 to 1,277 s each on 32 vCPUs (AMD EPYC)."]}